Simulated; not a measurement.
{"material": "Pt₂Ge on AlGaN₂(0001)", "family": "contacts to nitride semiconductors", "design": {"semiconductor": "AlGaN2", "face": "(0001)", "contact": "Pt2Ge"}, "name": "Pt₂Ge on AlGaN₂(0001)", "semiconductor": "AlGaN2", "semiconductor_face": "(0001)", "contact": "Pt2Ge", "contact_structure": "Fe₂P type", "contact_space_group": "P-62m", "spin": "none, so any magnetic order is left out", "terminating_element": null, "segregated_element": null, "method": "Periodic cells of alternating semiconductor and contact, each with two interfaces and its own orientation of the contact, which takes the strain. The learned potential PET-MAD chose each cell's endings and arrangement. Our DFT code then relaxed all but the semiconductor's middle in r²SCAN (PAW, 480 eV). A barrier joins r²SCAN's Fermi level to the bulk's HSE06 band edges through the electrostatic potential in that middle, with spin–orbit coupling in the valence edge. It is the named face's, and the interface energy is the mean of that face's and the opposite one's. The interface energy is against the bulk semiconductor and the strained contact, whose strain energy is the learned potential's, at the chemical potentials given, which are in the middle of any range that is left free, and against the pure element for any added atoms. That with no reservoir has each cell at the potentials that favour it least, of those that the two crystals allow with the difference between the two mixed elements held as given. A relaxation has settled once its forces are under 0.12 eV/Å and the next step promises under 0.03 eV, or once they are under 0.35 eV/Å and two steps have gained under 0.03 eV.", "check_against_measurements": {"summary": "This method failed its comparison with measurements on such contacts. Against published electron barriers of 13 contacts on GaN and AlN, it was 1.16 eV off (root mean square), though studies of n-type and p-type layers differ by more than that among themselves. Within one study, the difference between two contacts was 1.00 eV off, which is worse than the 0.42 eV of predicting none. AlGaN₂, BN, most compounds and interface energies are unchecked. That comparison came before the search was made to favour stoichiometric faces, and a rerun of most of its cases was still worse than predicting none. The calculated gaps of GaN and AlN are 3.15 and 5.61 eV, against a measured 3.43 (Liu et al., MRS Proceedings) and 6.02 (Physical Review B 82, 075208, 2010). So these values are this method's, and aren't known to be a real contact's.", "properties": {}}, "notes": ["across this face the ordered alloy is a stack of pure planes, and each face is tried with only three of its four endings, so which parent compound's layer the contact meets, and a surplus of up to a plane, needn't be a preference", "on this polar face the barrier is rough, as the potential's slope in the semiconductor's middle is followed in a straight line to the face", "every interface is clean and at 0 K; the search lets the outer 3 to 4 Å of each crystal mix, which for a reactive metal can take up most or all of the contact, as that may be only 11 Å thick", "the search is short and can miss the lowest arrangement, and the barriers have no image lowering or band bending", "the k-mesh is shifted to leave out the zone's centre, so states at a band's very edge aren't sampled; a negative barrier means that the Fermi level lies in the band, and its size is rough", "VASP supplied the band edges' small steps from the k-mesh to the true extrema, and the spin–orbit shift", "the two mixed elements' chemical potentials differ as the energies of formation of AlN and GaN do, or as nearly as the contact allows", "in choosing the cells, any more or less N than a stoichiometric face has was priced at whichever end of the semiconductor's range of chemical potentials favours it least", "AlGaN₂ is an ordered crystal, which stands for the alloy with equal parts", "the search could add or remove outer atoms, so the element that meets the contact needn't be the one that usually ends this face"], "electron_barrier_eV": 2.43, "hole_barrier_eV": 1.75, "hse06_band_gap_eV": 4.18, "interface_energy_J_per_m2": 0.98, "interface_energy_with_no_reservoir_J_per_m2": 1.08, "values_are": "means over the cells", "cells_without_a_result": 0, "barrier_standard_error_eV": 0.19, "barrier_standard_error_is": "from the 0.27 eV by which such a contact's cells usually scatter", "chemical_potentials_against_the_elements_eV": {"Al": -2.6, "Ga": -0.65, "N": -0.65, "Pt": -0.27, "Ge": -0.54}, "cells": [{"contact_face": "(10-10)", "contact_strains_percent": [1.8, -6.3], "area_angstrom2": 68.5, "formula": "Al32Ga40Ge21N72Pt40", "electron_barrier_eV": 2.51, "hole_barrier_eV": 1.67, "interface_energy_J_per_m2": 1.16, "rough_electron_barrier_at_the_opposite_face_eV": 1.92, "k_mesh": [4, 4, 1], "largest_force_eV_per_angstrom": 0.101, "relaxation_settled": true, "thickest_mixed_layer_angstrom": 0.0, "contact_atoms": 61, "contact_atoms_over_3.6_angstrom_from_the_semiconductors": 42, "structure_from_the_learned_potential": {"lattice_angstrom": [[6.291, 0.0, 0.0], [0.0, 10.896, 0.0], [-0.606, -2.101, 37.651]], "species": ["Pt", "Pt", "Ge", "Ge", "Pt", "Pt", "Pt", "Ge", "Ge", "Pt", "Pt", "Pt", "Ge", "Pt", "Ge", "N", "N", "N", "N", "N", "N", "N", "N", "Ga", "Ga", "Ga", "Ga", "Ga", "Ga", "Ga", "Ga", "N", "N", "N", "N", "N", "N", "N", "N", "Al", "Al", "Al", "Al", "Al", "Al", "Al", "Al", "N", "N", "N", "N", "N", "N", "N", "N", "Ga", "Ga", "Ga", "Ga", "Ga", "Ga", "Ga", "Ga", "N", "N", "N", "N", "N", "N", "N", "N", "Al", "Al", "Al", "Al", "Al", "Al", "Al", "Al", "N", "N", "N", "N", "N", "N", "N", "N", "Ga", "Ga", "Ga", "Ga", "Ga", "Ga", "Ga", "Ga", "N", "N", "N", "N", "N", "N", "N", "N", "Al", "Al", "Al", "Al", "Al", "Al", "Al", "Al", "N", "N", "N", "N", "N", "N", "N", "N", "Ga", "Ga", "Ga", "Ga", "Ga", "Ga", "Ga", "Ga", "N", "N", "N", "N", "N", "N", "N", "N", "Al", "Al", "Al", "Al", "Al", "Al", "Al", "Al", "N", "N", "N", "N", "N", "N", "N", "N", "Ga", "Ga", "Ga", "Ga", "Ga", "Ga", "Ga", "Ga", "Pt", "Pt", "Pt", "Pt", "Pt", "Pt", "Pt", "Ge", "Ge", "Ge", "Ge", "Pt", "Pt", "Ge", "Ge", "Pt", "Pt", "Pt", "Pt", "Pt", "Pt", "Pt", "Ge", "Ge", "Ge", "Pt", "Pt", "Pt", "Pt", "Pt", "Pt", "Ge", "Ge", "Ge", "Pt", "Pt", "Pt", "Pt", "Pt", "Pt", "Pt", "Pt", "Pt", "Ge", "Ge", "Ge"], "cartesian_positions_angstrom": [[4.637, 4.343, -14.87], [4.805, 0.844, -14.69], [2.325, 1.155, -14.525], [2.226, 3.979, -14.413], [3.41, 7.327, -13.849], [0.818, 6.112, -14.116], [0.207, 9.589, -13.794], [4.585, 8.787, -12.464], [1.5, 7.982, -12.6], [3.406, 5.04, -12.534], [4.88, 2.678, -12.524], [1.722, 2.442, -12.56], [5.885, 4.938, -12.43], [3.366, 0.012, -12.494], [6.253, 0.633, -12.374], [1.559, 8.136, -10.681], [4.738, 8.246, -10.605], [6.237, 5.389, -10.571], [6.292, 0.071, -10.509], [3.141, 5.446, -10.489], [1.575, 2.705, -10.433], [3.156, 10.881, -10.43], [4.742, 2.708, -10.394], [3.16, 7.27, -9.947], [6.27, 7.234, -9.958], [1.563, 9.984, -9.932], [1.568, 4.527, -9.888], [4.744, 10.033, -9.806], [3.149, 1.815, -9.829], [4.676, 4.515, -9.78], [0.023, 1.856, -9.733], [6.287, 7.256, -7.989], [3.148, 7.276, -7.972], [1.564, 9.971, -7.95], [1.564, 4.547, -7.911], [4.734, 9.988, -7.878], [4.714, 4.543, -7.852], [3.15, 1.813, -7.858], [0.006, 1.814, -7.813], [1.57, 8.166, -7.36], [3.137, 10.89, -7.321], [3.132, 5.46, -7.327], [4.72, 8.165, -7.343], [6.294, 5.451, -7.32], [1.586, 2.734, -7.289], [0.015, 10.887, -7.292], [4.712, 2.72, -7.27], [0.004, -0.008, -5.415], [3.141, -0.009, -5.432], [1.576, 2.732, -5.408], [0.0, 5.457, -5.434], [4.716, 2.726, -5.396], [3.139, 5.458, -5.438], [1.569, 8.167, -5.463], [4.718, 8.164, -5.452], [4.716, 9.982, -4.76], [1.574, 9.978, -4.756], [0.004, 1.816, -4.749], [4.714, 4.549, -4.757], [3.143, 1.811, -4.749], [1.572, 4.548, -4.753], [0.0, 7.267, -4.76], [3.142, 7.268, -4.763], [4.718, 9.988, -2.798], [1.573, 9.988, -2.798], [0.0, 1.816, -2.798], [4.718, 4.54, -2.798], [3.145, 1.816, -2.798], [1.573, 4.54, -2.798], [0.0, 7.264, -2.798], [3.145, 7.264, -2.798], [0.0, 0.0, -2.226], [3.145, 0.0, -2.226], [1.573, 2.724, -2.226], [0.0, 5.448, -2.226], [4.718, 2.724, -2.226], [3.145, 5.448, -2.226], [1.573, 8.172, -2.226], [4.718, 8.172, -2.226], [0.0, 0.0, -0.334], [3.145, 0.0, -0.334], [1.573, 2.724, -0.334], [0.0, 5.448, -0.334], [4.718, 2.724, -0.334], [3.145, 5.448, -0.334], [1.573, 8.172, -0.334], [4.718, 8.172, -0.334], [4.718, 9.988, 0.334], [1.573, 9.988, 0.334], [0.0, 1.816, 0.334], [4.718, 4.54, 0.334], [3.145, 1.816, 0.334], [1.573, 4.54, 0.334], [0.0, 7.264, 0.334], [3.145, 7.264, 0.334], [4.718, 9.988, 2.3], [1.573, 9.988, 2.3], [0.0, 1.816, 2.3], [4.718, 4.54, 2.3], [3.145, 1.816, 2.3], [1.573, 4.54, 2.3], [0.0, 7.264, 2.3], [3.145, 7.264, 2.3], [0.0, 0.0, 2.872], [3.145, 0.0, 2.872], [1.573, 2.724, 2.872], [0.0, 5.448, 2.872], [4.718, 2.724, 2.872], [3.145, 5.448, 2.872], [1.573, 8.172, 2.872], [4.718, 8.172, 2.872], [-0.004, 0.0, 4.765], [3.143, -0.002, 4.766], [1.574, 2.732, 4.767], [-0.006, 5.45, 4.774], [4.722, 2.731, 4.765], [3.146, 5.451, 4.772], [1.57, 8.165, 4.773], [4.719, 8.169, 4.768], [4.716, 9.982, 5.426], [1.567, 9.984, 5.419], [0.003, 1.818, 5.42], [4.714, 4.543, 5.442], [3.15, 1.82, 5.411], [1.571, 4.551, 5.433], [-0.005, 7.262, 5.446], [3.15, 7.265, 5.439], [3.16, 1.818, 7.366], [1.561, 9.982, 7.381], [0.014, 1.815, 7.384], [4.713, 9.983, 7.392], [1.57, 4.556, 7.4], [3.157, 7.271, 7.407], [4.708, 4.535, 7.419], [6.283, 7.26, 7.424], [3.134, 0.005, 7.919], [1.595, 2.733, 7.932], [6.282, 10.894, 7.944], [1.578, 8.168, 7.96], [4.73, 2.709, 7.958], [6.28, 5.439, 7.99], [3.137, 5.463, 7.99], [4.717, 8.182, 8.006], [1.632, 2.746, 9.813], [3.096, 0.009, 9.8], [1.589, 8.166, 9.853], [6.259, 10.894, 9.853], [4.767, 2.667, 9.869], [6.247, 5.418, 9.91], [3.128, 5.488, 9.899], [4.733, 8.213, 9.941], [1.546, 9.993, 10.481], [0.096, 1.808, 10.476], [0.03, 7.256, 10.54], [4.653, 4.475, 10.53], [4.656, 10.064, 10.548], [1.585, 4.534, 10.598], [3.164, 1.8, 10.582], [3.145, 7.298, 10.648], [1.425, 1.665, 12.714], [3.488, 3.582, 12.718], [3.849, 0.256, 12.823], [1.446, 9.65, 12.92], [0.765, 4.349, 12.964], [0.449, 7.089, 13.009], [3.302, 7.586, 13.141], [4.792, 5.577, 13.274], [5.261, 9.184, 13.406], [5.402, 2.182, 13.409], [1.729, 0.312, 14.863], [3.375, 2.059, 15.284], [3.445, 5.766, 15.367], [1.77, 3.926, 15.223], [1.722, 7.592, 15.32], [5.571, 3.84, 15.386], [5.598, 0.244, 15.063], [3.344, 9.447, 15.44], [5.549, 7.736, 15.627], [0.903, 9.684, 16.909], [0.888, 1.939, 16.774], [0.855, 5.731, 16.844], [4.829, 9.404, 17.455], [4.826, 2.258, 17.36], [4.794, 5.877, 17.398], [3.131, 0.375, 17.711], [2.94, 4.025, 17.645], [2.783, 7.638, 17.791], [6.042, 0.395, 19.015], [6.169, 4.01, 18.958], [6.284, 7.617, 18.944], [1.694, 9.521, 19.306], [1.665, 2.155, 19.138], [1.652, 5.75, 19.351], [4.109, 9.248, 19.804], [4.014, 2.346, 19.734], [4.064, 5.95, 19.735], [0.254, 9.18, 21.319], [0.317, 2.276, 21.22], [0.189, 6.078, 21.417], [2.504, 0.354, 21.108], [2.4, 4.236, 21.281], [2.133, 7.512, 22.592], [5.047, 0.373, 21.358], [4.91, 4.164, 21.384], [4.402, 7.535, 21.616]]}, "structure_relaxed_in_r2scan": {"lattice_angstrom": [[6.291, 0.0, 0.0], [0.0, 10.896, 0.0], [-0.56, -2.086, 37.6]], "species": ["Pt", "Pt", "Ge", "Ge", "Pt", "Pt", "Pt", "Ge", "Ge", "Pt", "Pt", "Pt", "Ge", "Pt", "Ge", "N", "N", "N", "N", "N", "N", "N", "N", "Ga", "Ga", "Ga", "Ga", "Ga", "Ga", "Ga", "Ga", "N", "N", "N", "N", "N", "N", "N", "N", "Al", "Al", "Al", "Al", "Al", "Al", "Al", "Al", "N", "N", "N", "N", "N", "N", "N", "N", "Ga", "Ga", "Ga", "Ga", "Ga", "Ga", "Ga", "Ga", "N", "N", "N", "N", "N", "N", "N", "N", "Al", "Al", "Al", "Al", "Al", "Al", "Al", "Al", "N", "N", "N", "N", "N", "N", "N", "N", "Ga", "Ga", "Ga", "Ga", "Ga", "Ga", "Ga", "Ga", "N", "N", "N", "N", "N", "N", "N", "N", "Al", "Al", "Al", "Al", "Al", "Al", "Al", "Al", "N", "N", "N", "N", "N", "N", "N", "N", "Ga", "Ga", "Ga", "Ga", "Ga", "Ga", "Ga", "Ga", "N", "N", "N", "N", "N", "N", "N", "N", "Al", "Al", "Al", "Al", "Al", "Al", "Al", "Al", "N", "N", "N", "N", "N", "N", "N", "N", "Ga", "Ga", "Ga", "Ga", "Ga", "Ga", "Ga", "Ga", "Pt", "Pt", "Pt", "Pt", "Pt", "Pt", "Pt", "Ge", "Ge", "Ge", "Ge", "Pt", "Pt", "Ge", "Ge", "Pt", "Pt", "Pt", "Pt", "Pt", "Pt", "Pt", "Ge", "Ge", "Ge", "Pt", "Pt", "Pt", "Pt", "Pt", "Pt", "Ge", "Ge", "Ge", "Pt", "Pt", "Pt", "Pt", "Pt", "Pt", "Pt", "Pt", "Pt", "Ge", "Ge", "Ge"], "cartesian_positions_angstrom": [[4.695, 4.207, -14.847], [4.798, 0.821, -14.713], [2.31, 1.125, -14.467], [2.272, 3.926, -14.448], [3.365, 7.408, -13.876], [0.842, 6.026, -14.059], [0.227, 9.62, -13.782], [4.591, 8.808, -12.474], [1.444, 7.948, -12.603], [3.355, 5.089, -12.568], [4.843, 2.693, -12.498], [1.769, 2.439, -12.516], [5.803, 4.965, -12.414], [3.428, 0.05, -12.456], [6.216, 0.664, -12.382], [1.552, 8.132, -10.67], [4.745, 8.247, -10.6], [6.219, 5.379, -10.55], [6.3, 0.088, -10.501], [3.144, 5.456, -10.47], [1.59, 2.71, -10.397], [3.165, 10.871, -10.396], [4.736, 2.71, -10.362], [3.163, 7.276, -9.958], [6.265, 7.227, -9.96], [1.562, 9.982, -9.947], [1.569, 4.537, -9.896], [4.757, 10.033, -9.809], [3.154, 1.808, -9.817], [4.659, 4.514, -9.77], [0.026, 1.868, -9.733], [6.288, 7.256, -7.978], [3.148, 7.283, -7.962], [1.563, 9.974, -7.945], [1.563, 4.551, -7.9], [4.74, 9.987, -7.87], [4.711, 4.541, -7.833], [3.151, 1.81, -7.838], [0.009, 1.816, -7.801], [1.57, 8.171, -7.362], [3.14, 10.887, -7.325], [3.131, 5.466, -7.33], [4.722, 8.166, -7.344], [6.291, 5.451, -7.321], [1.587, 2.737, -7.292], [0.017, 10.89, -7.294], [4.714, 2.718, -7.269], [0.007, -0.006, -5.407], [3.142, -0.011, -5.426], [1.578, 2.735, -5.402], [0.001, 5.458, -5.426], [4.718, 2.727, -5.387], [3.14, 5.461, -5.432], [1.57, 8.168, -5.456], [4.72, 8.165, -5.444], [4.719, 9.982, -4.763], [1.576, 9.978, -4.757], [0.006, 1.818, -4.752], [4.714, 4.551, -4.76], [3.144, 1.81, -4.754], [1.573, 4.55, -4.755], [0.002, 7.268, -4.761], [3.143, 7.269, -4.765], [4.718, 9.988, -2.798], [1.573, 9.988, -2.798], [0.0, 1.816, -2.798], [4.718, 4.54, -2.798], [3.145, 1.816, -2.798], [1.573, 4.54, -2.798], [0.0, 7.264, -2.798], [3.145, 7.264, -2.798], [0.0, 0.0, -2.226], [3.145, 0.0, -2.226], [1.573, 2.724, -2.226], [0.0, 5.448, -2.226], [4.718, 2.724, -2.226], [3.145, 5.448, -2.226], [1.573, 8.172, -2.226], [4.718, 8.172, -2.226], [0.0, 0.0, -0.334], [3.145, 0.0, -0.334], [1.573, 2.724, -0.334], [0.0, 5.448, -0.334], [4.718, 2.724, -0.334], [3.145, 5.448, -0.334], [1.573, 8.172, -0.334], [4.718, 8.172, -0.334], [4.718, 9.988, 0.334], [1.573, 9.988, 0.334], [0.0, 1.816, 0.334], [4.718, 4.54, 0.334], [3.145, 1.816, 0.334], [1.573, 4.54, 0.334], [0.0, 7.264, 0.334], [3.145, 7.264, 0.334], [4.718, 9.988, 2.3], [1.573, 9.988, 2.3], [0.0, 1.816, 2.3], [4.718, 4.54, 2.3], [3.145, 1.816, 2.3], [1.573, 4.54, 2.3], [0.0, 7.264, 2.3], [3.145, 7.264, 2.3], [0.0, 0.0, 2.872], [3.145, 0.0, 2.872], [1.573, 2.724, 2.872], [0.0, 5.448, 2.872], [4.718, 2.724, 2.872], [3.145, 5.448, 2.872], [1.573, 8.172, 2.872], [4.718, 8.172, 2.872], [-0.009, 0.0, 4.759], [3.138, -0.005, 4.761], [1.568, 2.726, 4.762], [-0.014, 5.446, 4.768], [4.718, 2.725, 4.76], [3.138, 5.447, 4.766], [1.564, 8.163, 4.767], [4.715, 8.169, 4.763], [4.713, 9.983, 5.43], [1.559, 9.983, 5.421], [-0.003, 1.814, 5.431], [4.705, 4.535, 5.444], [3.144, 1.817, 5.417], [1.562, 4.544, 5.434], [-0.012, 7.258, 5.446], [3.144, 7.264, 5.436], [3.145, 1.811, 7.364], [1.545, 9.977, 7.372], [0.001, 1.807, 7.389], [4.703, 9.983, 7.386], [1.549, 4.545, 7.391], [3.144, 7.266, 7.392], [4.686, 4.522, 7.409], [6.268, 7.25, 7.414], [3.118, -0.003, 7.93], [1.584, 2.723, 7.947], [6.272, 10.888, 7.97], [1.564, 8.163, 7.961], [4.712, 2.696, 7.982], [6.256, 5.425, 7.992], [3.116, 5.458, 7.987], [4.702, 8.181, 8.008], [1.628, 2.741, 9.82], [3.067, -0.006, 9.792], [1.571, 8.155, 9.839], [6.253, 10.889, 9.878], [4.742, 2.645, 9.883], [6.206, 5.401, 9.898], [3.089, 5.485, 9.876], [4.715, 8.218, 9.924], [1.536, 9.967, 10.525], [0.089, 1.807, 10.514], [0.004, 7.246, 10.507], [4.603, 4.462, 10.548], [4.63, 10.072, 10.566], [1.554, 4.529, 10.59], [3.142, 1.768, 10.643], [3.13, 7.286, 10.643], [1.437, 1.719, 12.765], [3.54, 3.748, 12.781], [3.87, 0.325, 12.855], [1.463, 9.732, 12.988], [0.751, 4.385, 12.977], [0.549, 7.125, 12.955], [3.314, 7.647, 13.106], [4.839, 5.741, 13.188], [5.302, 9.226, 13.352], [5.413, 2.279, 13.397], [1.827, 0.364, 15.029], [3.456, 2.139, 15.218], [3.512, 5.781, 15.301], [1.785, 3.979, 15.244], [1.788, 7.617, 15.407], [5.595, 3.898, 15.466], [5.696, 0.3, 14.961], [3.451, 9.459, 15.333], [5.599, 7.685, 15.572], [0.938, 9.599, 16.842], [0.949, 2.058, 16.772], [0.904, 5.736, 16.879], [4.85, 9.4, 17.362], [4.848, 2.197, 17.324], [4.81, 5.96, 17.38], [3.09, 0.357, 17.634], [3.047, 4.061, 17.646], [2.714, 7.6, 17.928], [6.09, 0.385, 18.892], [6.13, 3.978, 18.908], [6.258, 7.593, 18.948], [1.703, 9.542, 19.264], [1.672, 2.171, 19.131], [1.659, 5.668, 19.373], [4.142, 9.318, 19.706], [4.01, 2.252, 19.68], [4.084, 5.881, 19.742], [0.296, 9.217, 21.305], [0.347, 2.254, 21.194], [0.261, 6.003, 21.462], [2.495, 0.314, 21.098], [2.474, 4.157, 21.302], [2.233, 7.565, 22.432], [5.067, 0.35, 21.224], [4.951, 4.108, 21.353], [4.544, 7.547, 21.49]]}}, {"contact_face": "(0001)", "contact_strains_percent": [-6.3, -6.3], "area_angstrom2": 34.3, "formula": "Al16Ga20Ge11N36Pt20", "electron_barrier_eV": 2.35, "hole_barrier_eV": 1.83, "interface_energy_J_per_m2": 0.81, "rough_electron_barrier_at_the_opposite_face_eV": 1.72, "k_mesh": [6, 6, 1], "largest_force_eV_per_angstrom": 0.086, "relaxation_settled": true, "thickest_mixed_layer_angstrom": 0.0, "contact_atoms": 31, "contact_atoms_over_3.6_angstrom_from_the_semiconductors": 22, "structure_from_the_learned_potential": {"lattice_angstrom": [[6.291, 0.0, 0.0], [-3.145, 5.448, 0.0], [-2.029, 2.037, 37.716]], "species": ["Pt", "Ge", "Pt", "Pt", "Pt", "Pt", "Ge", "Ge", "N", "N", "N", "N", "Ga", "Ga", "Ga", "Ga", "N", "N", "N", "N", "Al", "Al", "Al", "Al", "N", "N", "N", "N", "Ga", "Ga", "Ga", "Ga", "N", "N", "N", "N", "Al", "Al", "Al", "Al", "N", "N", "N", "N", "Ga", "Ga", "Ga", "Ga", "N", "N", "N", "N", "Al", "Al", "Al", "Al", "N", "N", "N", "N", "Ga", "Ga", "Ga", "Ga", "N", "N", "N", "N", "Al", "Al", "Al", "Al", "N", "N", "N", "N", "Ga", "Ga", "Ga", "Ga", "Pt", "Pt", "Pt", "Ge", "Ge", "Ge", "Pt", "Pt", "Pt", "Pt", "Pt", "Pt", "Ge", "Ge", "Ge", "Pt", "Pt", "Pt", "Pt", "Pt", "Pt", "Ge", "Ge"], "cartesian_positions_angstrom": [[3.769, 1.424, -14.826], [-0.906, 4.1, -14.648], [1.207, 1.056, -13.876], [2.957, 3.964, -13.949], [0.278, 5.246, -12.697], [-1.225, 2.561, -12.672], [1.272, 2.958, -12.393], [5.82, 0.27, -12.311], [1.572, 2.734, -10.522], [0.014, 5.423, -10.523], [6.255, 0.017, -10.49], [-1.548, 2.718, -10.522], [3.17, 1.799, -9.93], [-1.567, 4.535, -9.925], [1.545, 4.541, -9.783], [-0.008, 1.839, -9.794], [3.144, 1.817, -7.934], [-1.58, 4.542, -7.932], [1.576, 4.534, -7.866], [0.008, 1.817, -7.872], [4.708, 2.731, -7.326], [3.132, 0.005, -7.324], [-3.136, 5.443, -7.304], [1.587, 2.716, -7.299], [0.0, -0.0, -5.424], [-1.576, 2.726, -5.437], [3.141, 0.002, -5.435], [1.575, 2.723, -5.422], [1.57, 4.542, -4.758], [3.147, 1.815, -4.753], [-1.573, 4.54, -4.754], [-0.002, 1.818, -4.758], [1.573, 4.54, -2.798], [3.145, 1.816, -2.798], [-1.573, 4.54, -2.798], [0.0, 1.816, -2.798], [0.0, 0.0, -2.226], [-1.573, 2.724, -2.226], [3.145, 0.0, -2.226], [1.573, 2.724, -2.226], [0.0, 0.0, -0.334], [-1.573, 2.724, -0.334], [3.145, 0.0, -0.334], [1.573, 2.724, -0.334], [1.573, 4.54, 0.334], [3.145, 1.816, 0.334], [-1.573, 4.54, 0.334], [0.0, 1.816, 0.334], [1.573, 4.54, 2.3], [3.145, 1.816, 2.3], [-1.573, 4.54, 2.3], [0.0, 1.816, 2.3], [0.0, 0.0, 2.872], [-1.573, 2.724, 2.872], [3.145, 0.0, 2.872], [1.573, 2.724, 2.872], [-0.001, 0.0, 4.767], [-1.575, 2.72, 4.77], [3.141, 0.004, 4.77], [1.577, 2.726, 4.77], [1.57, 4.544, 5.422], [3.145, 1.817, 5.438], [-1.575, 4.537, 5.421], [0.004, 1.817, 5.422], [1.565, 4.551, 7.387], [-1.577, 4.528, 7.386], [0.014, 1.818, 7.386], [3.147, 1.816, 7.432], [3.146, 5.448, 7.948], [1.563, 2.749, 7.96], [-1.545, 2.722, 7.959], [-0.016, 5.427, 7.96], [3.145, 5.448, 9.823], [1.573, 2.787, 9.879], [-0.055, 5.419, 9.879], [-1.518, 2.695, 9.879], [3.146, 1.819, 10.318], [0.057, 1.774, 10.592], [1.58, 4.611, 10.594], [-1.638, 4.515, 10.596], [0.749, 1.402, 13.01], [-2.295, 4.08, 13.018], [1.551, 5.382, 13.013], [3.144, 1.805, 12.96], [0.006, 3.623, 13.141], [-3.141, 5.426, 15.136], [2.487, 0.232, 14.983], [4.821, 2.013, 15.001], [2.137, 3.147, 15.015], [1.357, 5.501, 16.996], [-2.279, 3.857, 17.056], [0.937, 1.475, 17.018], [3.144, 1.78, 18.098], [0.008, 3.605, 16.313], [-3.128, 5.412, 18.978], [5.31, 2.246, 19.095], [-0.704, 5.118, 19.128], [1.612, 3.478, 18.92], [1.557, 5.533, 20.913], [-2.312, 4.192, 21.442], [1.124, 1.502, 20.867], [3.343, 1.884, 21.789], [-0.017, 3.651, 21.142]]}, "structure_relaxed_in_r2scan": {"lattice_angstrom": [[6.291, 0.0, 0.0], [-3.145, 5.448, 0.0], [-2.055, 2.037, 37.75]], "species": ["Pt", "Ge", "Pt", "Pt", "Pt", "Pt", "Ge", "Ge", "N", "N", "N", "N", "Ga", "Ga", "Ga", "Ga", "N", "N", "N", "N", "Al", "Al", "Al", "Al", "N", "N", "N", "N", "Ga", "Ga", "Ga", "Ga", "N", "N", "N", "N", "Al", "Al", "Al", "Al", "N", "N", "N", "N", "Ga", "Ga", "Ga", "Ga", "N", "N", "N", "N", "Al", "Al", "Al", "Al", "N", "N", "N", "N", "Ga", "Ga", "Ga", "Ga", "N", "N", "N", "N", "Al", "Al", "Al", "Al", "N", "N", "N", "N", "Ga", "Ga", "Ga", "Ga", "Pt", "Pt", "Pt", "Ge", "Ge", "Ge", "Pt", "Pt", "Pt", "Pt", "Pt", "Pt", "Ge", "Ge", "Ge", "Pt", "Pt", "Pt", "Pt", "Pt", "Pt", "Ge", "Ge"], "cartesian_positions_angstrom": [[3.768, 1.387, -14.839], [-0.853, 4.083, -14.642], [1.237, 1.082, -13.829], [3.012, 3.894, -13.943], [0.269, 5.296, -12.648], [-1.217, 2.526, -12.663], [1.269, 2.994, -12.387], [5.85, 0.226, -12.335], [1.565, 2.75, -10.507], [0.011, 5.428, -10.49], [6.253, 0.013, -10.487], [-1.552, 2.715, -10.495], [3.161, 1.808, -9.935], [-1.572, 4.53, -9.93], [1.547, 4.549, -9.78], [-0.008, 1.837, -9.809], [3.14, 1.817, -7.924], [-1.58, 4.543, -7.922], [1.574, 4.538, -7.852], [0.008, 1.816, -7.869], [4.707, 2.73, -7.334], [3.13, 0.007, -7.327], [-3.135, 5.445, -7.305], [1.585, 2.716, -7.302], [0.002, 0.0, -5.416], [-1.575, 2.725, -5.433], [3.141, 0.002, -5.429], [1.575, 2.722, -5.415], [1.57, 4.542, -4.76], [3.148, 1.815, -4.757], [-1.572, 4.539, -4.758], [-0.003, 1.818, -4.759], [1.573, 4.54, -2.798], [3.145, 1.816, -2.798], [-1.573, 4.54, -2.798], [0.0, 1.816, -2.798], [0.0, 0.0, -2.226], [-1.573, 2.724, -2.226], [3.145, 0.0, -2.226], [1.573, 2.724, -2.226], [0.0, 0.0, -0.334], [-1.573, 2.724, -0.334], [3.145, 0.0, -0.334], [1.573, 2.724, -0.334], [1.573, 4.54, 0.334], [3.145, 1.816, 0.334], [-1.573, 4.54, 0.334], [0.0, 1.816, 0.334], [1.573, 4.54, 2.3], [3.145, 1.816, 2.3], [-1.573, 4.54, 2.3], [0.0, 1.816, 2.3], [0.0, 0.0, 2.872], [-1.573, 2.724, 2.872], [3.145, 0.0, 2.872], [1.573, 2.724, 2.872], [0.0, -0.002, 4.76], [-1.573, 2.717, 4.761], [3.142, 0.001, 4.761], [1.578, 2.724, 4.761], [1.569, 4.542, 5.426], [3.146, 1.814, 5.441], [-1.574, 4.533, 5.426], [0.006, 1.815, 5.426], [1.563, 4.547, 7.377], [-1.578, 4.521, 7.377], [0.016, 1.814, 7.378], [3.146, 1.811, 7.41], [3.146, 5.443, 7.953], [1.57, 2.743, 7.973], [-1.55, 2.71, 7.973], [-0.018, 5.428, 7.972], [3.146, 5.442, 9.82], [1.582, 2.781, 9.87], [-0.059, 5.414, 9.868], [-1.521, 2.679, 9.869], [3.147, 1.807, 10.403], [0.06, 1.775, 10.594], [1.574, 4.601, 10.596], [-1.633, 4.5, 10.595], [0.733, 1.399, 13.004], [-2.299, 4.096, 13.007], [1.552, 5.374, 13.006], [3.138, 1.805, 12.987], [-0.003, 3.625, 13.171], [-3.14, 5.443, 15.16], [2.472, 0.261, 15.014], [4.811, 2.001, 15.023], [2.157, 3.178, 15.033], [1.36, 5.487, 17.034], [-2.28, 3.846, 17.104], [0.934, 1.498, 17.04], [3.131, 1.764, 18.127], [-0.003, 3.615, 16.308], [-3.118, 5.411, 19.004], [5.306, 2.221, 19.125], [-0.701, 5.111, 19.188], [1.616, 3.477, 18.977], [1.597, 5.527, 20.967], [-2.288, 4.174, 21.533], [1.141, 1.473, 20.911], [3.374, 1.868, 21.848], [-0.0, 3.635, 21.146]]}}], "notes_on_the_results": {"notes": ["the search could add or remove atoms at the chemical potentials given, as if from a reservoir, and the interface energy includes what that gained; had the two crystals been their only source, with pure elements left over or the alloy's proportions shifted, the same cells would give 1.08 J/m², or less if those elements reacted in turn"]}, "run_times": ["structure search with the learned potential PET-MAD, 2 runs (103 to 205 atoms): 387 to 1,153 s each on 16 vCPUs (AMD EPYC, Intel Xeon).", "r²SCAN relaxation in our DFT code, 2 runs (103 to 205 atoms): 371 to 717 s each on 16 vCPUs (Intel Xeon).", "r²SCAN single point in our DFT code (205 atoms): 2,709 s on 16 vCPUs (Intel Xeon).", "r²SCAN single point in our DFT code (103 atoms): 213 s on 16 vCPUs (Intel Xeon)."]}